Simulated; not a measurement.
{"formula": "Sr5Sn2P6", "space_group": "Pbam", "property": "relaxed structure and formation energy", "method": {"name": "r²SCAN+rVV10", "program": "dft"}, "notes": ["A learned potential took the relaxation's first steps, and DFT finished it. No distortion of lower symmetry was looked for, except any that an order of spins or orbitals brings, so the crystal may be unstable against one.", "The values with spin–orbit coupling rest on a further run, with no atom moved. All the others leave it out.", "The hull is built from a list of measured and predicted phases of these elements, in the same method. Most of those were relaxed by a learned potential and then loosely by DFT, which in a few left the potential's cell as it was.", "A label such as Sr1 counts that element's sites, in the structure's order.", "A crystal with this formula and space group has been made, but this one began from another, predicted structure, and needn't have the same arrangement of atoms."], "caution": "Some of these results are doubtful; see the notes after them.", "values": {"formation_energy_eV_per_atom": -1.038, "energy_above_hull_meV_per_atom": 13, "cohesive_energy_eV_per_atom": 3.96, "band_gap_eV": 0.38, "gap_is_direct": false, "least_direct_gap_eV": 0.47, "density_g_per_cm3": 4.11, "volume_Å3_per_atom": 26.74, "magnetic_order": "none", "formation_energy_with_spin_orbit_eV_per_atom": -1.037, "band_gap_with_spin_orbit_eV": 0.38, "least_direct_gap_with_spin_orbit_eV": 0.45, "dimensions_of_bonding": 3, "is_polar": false, "nearest_neighbours_Å": {"Sn–P": 2.49, "Sr–P": 3.03}, "neighbours": {"Sr1": "6 P (4 at 3.14 and 2 at 3.24 Å) [SrP₆ octahedron, angles 83 to 97°]", "Sr2": "6 P at 3.03 to 3.15 Å [SrP₆ octahedron, angles 83 to 96°]", "Sr3": "7 P at 3.13 to 3.31 Å", "Sn": "4 P (1 at 2.49, 1 at 2.57 and 2 at 2.61 Å) [SnP₄ tetrahedron, angles 101 to 113°]", "P1": "2 Sn at 2.61 Å (105° apart) and 4 Sr at 3.10 to 3.24 Å", "P2 and P3": "1 Sn at 2.49 to 2.57 Å and 6 Sr at 3.03 to 3.31 Å"}, "shortest_distances_of_other_pairs_Å": {"Sr–Sn": 3.6, "Sr–Sr": 3.67}, "lowest_mixture_of_other_formulas": [{"formula": "Sr3Sn2P4", "space_group": "Cmce", "share_of_atoms": 0.692, "formation_energy_eV_per_atom": -0.952, "structure_is_from": "the Materials Project"}, {"formula": "SrP", "space_group": "P-62m", "share_of_atoms": 0.308, "formation_energy_eV_per_atom": -1.258, "structure_is_from": "the Materials Project"}], "energy_above_that_mixture_meV_per_atom": 8}, "structure": {"cell": {"a": 11.664, "b": 14.408, "c": 4.137}, "sites": [["Sr", "2a", 0, 0, 0], ["Sr", "4g", 0.0741, 0.2476, 0], ["Sr", "4g", 0.1595, 0.5064, 0], ["Sn", "4h", 0.1755, 0.7183, 0.5], ["P", "4g", 0.1793, 0.8285, 0], ["P", "4h", 0.0064, 0.613, 0.5], ["P", "4h", 0.1602, 0.0997, 0.5]], "relaxed_in": "r²SCAN+rVV10", "before_relaxation": {"source": "a calculated one from the Alexandria database", "space_group": "Pbam", "cell": {"a": 11.766, "b": 14.488, "c": 4.176}, "sites": [["Sr", "2a", 0, 0, 0], ["Sr", "4g", 0.0722, 0.2498, 0], ["Sr", "4g", 0.1622, 0.5078, 0], ["Sn", "4h", 0.1769, 0.7191, 0.5], ["P", "4g", 0.1803, 0.8295, 0], ["P", "4h", 0.0097, 0.6096, 0.5], ["P", "4h", 0.1572, 0.1014, 0.5]]}}, "notes_on_the_results": {"notes": ["With a gap as narrow as this crystal's, r²SCAN+rVV10 can put the wrong valley lowest, as it does in Ge.", "Through its 6 P, Sr1 shares faces with 4 Sr, edges with 2 Sr, and corners with 10 Sr (Sr–P–Sr 124 to 152°) and 8 Sn. Through its 6 P, Sr2 shares faces with 2 Sr, edges with 4 Sr and 4 Sn, and corners with 12 Sr (Sr–P–Sr 124 to 162°). Through its 7 P, Sr3 shares faces with 5 Sr, edges with 4 Sr and 2 Sn, and corners with 9 Sr and 4 Sn. Through its 4 P, Sn shares edges with 6 Sr, and corners with 8 Sr and 2 Sn (Sn–P–Sn 105°).", "The formation energy is relative to fcc Sr (ferromagnetic in r²SCAN+rVV10, unlike the real metal; the moments lower that metal by about 8 meV per Sr atom), grey Sn and black P (measured enthalpies usually start from red P or else from white P, which lies higher).", "The crystal lies 13 meV per atom above another structure of this formula, one from the Materials Project in space group Pbam too but with its atoms arranged differently. That structure has a formation energy of −1.051 eV per atom and 26.7 Å³ per atom, and is listed with 26 atoms in its primitive cell. On its own mesh of k-points, that structure's gap is 0.7 eV in r²SCAN+rVV10 (a full calculation, which looks between those k-points, may find it up to 1 eV narrower, or closed).", "No moments survive from a start with parallel spins.", "The band gap is indirect, from the zone-boundary point k = (0.5, 0.5, 0) to Γ. The least direct gap lies at Γ. Here k is in the reciprocal axes of the conventional cell.", "In r²SCAN+rVV10, a gap as narrow as this crystal's is often half the real one, or less."], "on_the_method": {"known_error": "On compounds with a large volume per atom in our tests, it missed measured formation enthalpies by 0.06 eV per atom and volumes by 1.7% on average. Its competing phases and elements may have used any of our builds. Put on one zero, their energies agreed within 0.13 meV per atom in nine of ten, but about one magnetic run in fifty ended in another state."}}, "run_times": {"relaxation_and_ground_state": ["The learned potential PET-MAD, first guess at the structure, which DFT may not use (26 atoms): 15 s on 4 vCPUs (AMD EPYC).", "r²SCAN+rVV10 single point, 3 runs (26 atoms): from 16 s (20 k-points, light settings) to 33 s (12 k-points, spin-polarised) on 4 vCPUs (AMD EPYC), summing to 67 s.", "r²SCAN+rVV10 single point, 2 runs (26 atoms): 12 s (20 k-points, spin-polarised, light settings) and 17 s (56 k-points) on 16 vCPUs (AMD EPYC).", "r²SCAN+rVV10 relaxation (26 atoms, 32 k-points, 7 steps): 22 s on 16 vCPUs (AMD EPYC).", "r²SCAN+rVV10 single point with band energies, 3 runs (26 atoms, 40 k-points): from 12 s (bands at 13 k-points) to 28 s (bands at 64 k-points) on 16 vCPUs (AMD EPYC), summing to 56 s.", "r²SCAN+rVV10+SOC single point with band energies (26 atoms, 20 k-points, bands at 11 k-points): 29 s on 16 vCPUs (AMD EPYC).", "Together these used 42 vCPU-minutes."]}}